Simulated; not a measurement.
{"formula": "SrSb2F12", "space_group": "P-1", "property": "relaxed structure and formation energy", "method": {"name": "r²SCAN+rVV10", "program": "dft", "known_error": "On layered crystals in our tests, it missed measured formation enthalpies by 0.08 eV per atom and volumes by 1.9% on average; but in 131 F-rich crystals, r²SCAN+rVV10, mostly without a U, made every volume smaller than the measured one, by 6% on average. Its competing phases and elements may have used any of our builds. Put on one zero, their energies agreed within 0.13 meV per atom in nine of ten, but about one magnetic run in fifty ended in another state."}, "notes": ["DFT took every step of the relaxation. No distortion of lower symmetry was looked for, except any that an order of spins or orbitals brings, so the crystal may be unstable against one.", "The values with spin–orbit coupling rest on a further run, with no atom moved. All the others leave it out.", "The hull is built from a list of measured and predicted phases of these elements, in the same method. Most of those were relaxed by a learned potential and then loosely by DFT, which in a few left the potential's cell as it was.", "A label such as F1 counts that element's sites, in the structure's order.", "The formation energy is relative to fcc Sr (ferromagnetic in r²SCAN+rVV10, unlike the real metal; the moments lower that metal by about 8 meV per Sr atom), rhombohedral Sb and F₂ molecules.", "The gap of a halide in r²SCAN+rVV10 is typically 25 to 35% too narrow, by our tests."], "caution": "Some of these results are doubtful; see the notes after them.", "values": {"formation_energy_eV_per_atom": -2.912, "energy_above_hull_meV_per_atom": 0, "cohesive_energy_eV_per_atom": 4.12, "band_gap_eV": 5.73, "gap_is_direct": true, "least_direct_gap_eV": 5.73, "density_g_per_cm3": 4.73, "volume_Å3_per_atom": 13.08, "magnetic_order": "none", "formation_energy_with_spin_orbit_eV_per_atom": -2.906, "band_gap_with_spin_orbit_eV": 5.74, "least_direct_gap_with_spin_orbit_eV": 5.74, "dimensions_of_bonding": 2, "is_polar": false, "nearest_neighbours_Å": {"Sb–F": 1.85, "Sr–F": 2.61}, "neighbours": {"Sr": "12 F at 2.61 to 2.89 Å [SrF₁₂ cuboctahedron]", "Sb": "6 F at 1.85 to 1.95 Å [SbF₆ octahedron, angles 81 to 96°]", "F1 and F6": "1 Sb at 1.94 to 1.95 Å and 2 Sr at 2.61 to 2.89 Å", "F2 and F5": "1 Sb at 1.90 to 1.91 Å and 1 Sr at 2.61 to 2.63 Å", "F3 and F4": "1 Sb at 1.85 to 1.86 Å"}, "shortest_distances_of_other_pairs_Å": {"Sr–Sb": 3.56}, "lowest_mixture_of_other_formulas": [{"formula": "SrSbF7", "space_group": "P-1", "share_of_atoms": 0.6, "formation_energy_eV_per_atom": -3.149, "structure_is_by_analogy": true}, {"formula": "SbF5", "space_group": "I4/m", "share_of_atoms": 0.4, "formation_energy_eV_per_atom": -2.438, "structure_is_by_analogy": true}], "energy_above_that_mixture_meV_per_atom": -47}, "structure": {"cell": {"a": 4.785, "b": 4.815, "c": 8.762, "alpha": 100.91, "beta": 91.36, "gamma": 97.76}, "sites": [["Sr", "1a", 0, 0, 0], ["Sb", "2i", 0.4114, 0.3062, 0.7246], ["F", "2i", 0.1295, 0.4532, 0.8615], ["F", "2i", 0.1705, 0.9541, 0.717], ["F", "2i", 0.2404, 0.4049, 0.555], ["F", "2i", 0.3041, 0.8594, 0.3833], ["F", "2i", 0.3559, 0.3357, 0.2115], ["F", "2i", 0.4424, 0.7946, 0.0872]], "relaxed_in": "r²SCAN+rVV10", "before_relaxation": {"source": "a calculated one from the Open Quantum Materials Database", "space_group": "P1", "cell": {"a": 4.866, "b": 5.188, "c": 8.512, "alpha": 93, "beta": 102.13, "gamma": 117.77}, "sites": [["Sr", "1a", 0, 0, 0], ["Sb", "1a", 0.0591, 0.4991, 0.6648], ["Sb", "1a", 0.3962, 0.7047, 0.2664], ["F", "1a", 0.0366, 0.5217, 0.0669], ["F", "1a", 0.1539, 0.3666, 0.3489], ["F", "1a", 0.1755, 0.9205, 0.2863], ["F", "1a", 0.2665, 0.2715, 0.6561], ["F", "1a", 0.3166, 0.803, 0.5629], ["F", "1a", 0.3973, 0.7164, 0.8664], ["F", "1a", 0.5332, 0.4758, 0.149], ["F", "1a", 0.6092, 0.0095, 0.144], ["F", "1a", 0.708, 0.3278, 0.477], ["F", "1a", 0.7677, 0.859, 0.439], ["F", "1a", 0.8095, 0.2219, 0.7871], ["F", "1a", 0.8863, 0.7378, 0.7363]]}}, "notes_on_the_results": {"notes": ["The crystal's relaxation began in space group P1 with 15 atoms in the primitive cell, and ended within 0.03 Å of the higher symmetry of space group P-1.", "Through its 12 F, Sr shares faces with 2 Sb, edges with 4 Sr, and corners with 6 Sb. Through its 6 F, Sb shares a face with 1 Sr, and corners with 3 Sr.", "The strongest bonds, judged by their lengths, form layers, and the shortest contact between those is F–F at 2.76 Å.", "Started from a learned potential's guess instead, DFT relaxes the crystal into another form, which isn't clearly lower.", "No moments survive from a start with parallel spins.", "The band gap is direct, at Γ. The valence bands are as high at the zone-boundary point k = (0, 0, 0.5), to within 0.01 eV. Here k is in the reciprocal axes of the conventional cell."]}, "run_times": {"relaxation_and_ground_state": ["The learned potential PET-MAD, first guess at the structure, which DFT may not use (15 atoms): 16 s on 4 vCPUs (Intel Xeon).", "r²SCAN+rVV10 single point, 2 runs (15 atoms, spin-polarised): 10 s (60 k-points) and 11 s (40 k-points) on 16 vCPUs.", "r²SCAN+rVV10 single point (15 atoms, 32 k-points): 6 s on 4 vCPUs (AMD EPYC).", "r²SCAN+rVV10 relaxation, 7 runs (15 atoms): from 8 s (32 k-points, 2 steps) to 20 s (40 k-points, 10 steps) on 16 vCPUs (AMD EPYC), summing to 1.8 min.", "r²SCAN+rVV10 single point with band energies (15 atoms, 48 k-points, bands at 175 k-points): 16 s on 16 vCPUs (AMD EPYC).", "r²SCAN+rVV10 single point with band energies (15 atoms, 48 k-points, bands at 15 k-points): 11 s on 4 vCPUs (AMD EPYC).", "r²SCAN+rVV10+SOC single point with band energies (15 atoms, 32 k-points, bands at 13 k-points): 17 s on 16 vCPUs (AMD EPYC).", "Together these used 46 vCPU-minutes."]}}